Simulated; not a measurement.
{"formula": "CaCoPdSi2", "space_group": "I-4m2", "property": "magnetic ground state among collinear orders", "method": {"name": "r²SCAN", "program": "dft", "known_error": "On metals of V to Ni other than oxides and halides in our tests, it told rightly whether a magnet has a net moment or is an antiferromagnet in 82 of 96, made strong magnets' net moments 14% too large on average, and gave moments to 13 of 22 that have no magnetic order. Its competing phases and elements may have used any of our builds. Put on one zero, their energies agreed within 0.13 meV per atom in nine of ten, but about one magnetic run in fifty ended in another state."}, "notes": ["The moments are spins alone, and a site's is that within a sphere whose radius is about 0.4 of its atom's shortest bond.", "r²SCAN puts the magnetic metals Cr, Fe and Co too low in energy beside many of their compounds, so one that has been made can seem unstable, most of all where that element is among its competing phases.", "Plain r²SCAN's moments in the antiferromagnetic metals that we tested were about right where the measured ones are large, but 1 to 2 μB too high where those are about 2 μB or less. Plain r²SCAN also gives moments, small or large, to many metals that have no magnetic order."], "caution": "Some of these results are doubtful; see the notes after them.", "values": {"magnetic_order": "antiferromagnetic", "kind_of_order_is_decided_in_this_method": true, "net_moment_μB_per_formula_unit": 0.0, "site_moments_μB": {"Co": [1.24, -1.24]}, "list_of_orders": [{"order": "the ground state's order (spins opposed in all of the Co–Co pairs at 4.07 Å and half at 5.70 Å)", "energy_meV_per_magnetic_atom": -26}, {"order": "parallel spins", "energy_meV_per_magnetic_atom": 0}, {"order": "spins opposed in none of the Co–Co pairs at 4.07 Å and all at 5.70 Å", "energy_meV_per_magnetic_atom": 2.6}, {"order": "spins opposed in half of the Co–Co pairs at 4.07 Å and half at 5.70 Å", "energy_meV_per_magnetic_atom": 92}]}, "structure": {"cell": {"a": 4.059, "c": 9.884}, "sites": [["Ca", "2a", 0, 0, 0], ["Co", "2c", 0, 0.5, 0.25], ["Pd", "2d", 0, 0.5, 0.75], ["Si", "4e", 0, 0, 0.3746]], "relaxed_in": "r²SCAN", "starting_structure": "a calculated one from the Open Quantum Materials Database"}, "ground_state": {"method": "r²SCAN", "program": "dft", "energy_above_hull_meV_per_atom": 46}, "notes_on_the_results": {"notes": ["By their coarse meshes of k-points, the list's energies can be several meV off.", "Spins are opposed in all of the Co–Co pairs at 4.06 Å and in half at 5.71 Å. The spins form alternating (110) layers, 2.9 Å apart.", "This is the lowest state found from five collinear starts. The list's distances and energies, per Co, are from rougher runs with fewer k-points, on the structure relaxed from parallel spins. With the two compared states relaxed and with the full k-points, this state lies 27 meV per Co below parallel spins. The list leaves out the state without moments, which lies at +138."]}}